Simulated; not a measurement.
{"formula": "Pu2Cl3F2", "space_group": "C2/m", "property": "orbital make-up of the electronic states", "method": {"name": "r²SCAN+U (U = 1 eV on Pu), with Löwdin's projections of the states", "program": "dft", "known_error": "We haven't tested it with a U on an f shell, and without a U another choice of orbitals often changes a share by 10 to 60% of itself, and typically moves a centre by 0.1 eV, or by 0.3 for an early metal's d and 0.7 for a metal's p."}, "notes": ["The DFT code projects the states on free atoms' orbitals, made orthogonal by Löwdin's method, and our own script averages over energy, so counts and shares are approximate.", "A shell's centre is the mean energy of the middle 80% of its filled states, over all its element's atoms, and its marks are the means around their 10% and 90% points. Its count includes its share of the bonds, so a formally empty shell has one too.", "What a shell has below the lowest energy that is counted, as in the 2s bands of N, O and F, is left out, so its count can be short.", "Energies are from the valence-band top, and states are counted down to −12 eV. A shell may have gaps between its marks, so its centre is a mean and needn't be a level. Weight in a distant band can pull a mark far out, and the centre too.", "The U lowers the filled states of the shell that it acts on and raises the empty ones, so these figures depend on its size.", "In reality the 5f states of Pu are much changed by spin–orbit coupling and by correlation, which are left out, so their figures are only a rough guide.", "The shares of the highest filled and the lowest empty state are means over any states that are degenerate with them. Those within 0.3 eV can differ, since a flatter band nearby can outweigh that state.", "The rest of the states lies in shells that aren't named, such as most elements' outer s, or in no orbital, as between the atoms. Most metals' empty p shells aren't projected on, so their neighbours' counts and shares take in part of that weight.", "The d shell of Pu is wide enough to take in part of the neighbours' states, so its weight in the filled states can be too high.", "The remaining notes are on the crystal's structure and ground state.", "r²SCAN+U can choose the wrong magnetic order, or give one to a crystal that really has none."], "caution": "The crystal's structure or ground state is in some doubt; see the notes after the results.", "values": {"filled_shells": {"Pu 6d": {"electrons_per_atom": 1.0, "centre_eV": -6.45, "lower_mark_eV": -8.1, "upper_mark_eV": -4.3}, "Pu 5f": {"electrons_per_atom": 5.6, "centre_eV": -1.33, "lower_mark_eV": -2.5, "upper_mark_eV": -0.5}, "Cl 3p": {"electrons_per_atom": 5.4, "centre_eV": -5.35, "lower_mark_eV": -6.3, "upper_mark_eV": -4.5}, "F 2p": {"electrons_per_atom": 5.5, "centre_eV": -7.39, "lower_mark_eV": -8.2, "upper_mark_eV": -6.3}}, "shares_within_0.3_eV_of_the_valence_band_top_percent": {"Pu 5f": 95, "Pu 6d": 3, "Cl 3p": 1, "the rest": 1}, "shares_within_0.3_eV_of_the_conduction_band_bottom_percent": {"Pu 5f": 95, "Cl 3p": 2, "Pu 6d": 1, "F 2p": 1, "the rest": 1}, "shares_of_the_highest_filled_state_percent": {"Pu 5f": 93, "Pu 6d": 3, "Cl 3p": 2, "F 2p": 1, "the rest": 1}, "shares_of_the_lowest_empty_state_percent": {"Pu 5f": 93, "Pu 6d": 3, "Cl 3p": 2, "the rest": 2}, "other_spins_edge_below_the_valence_band_top_eV": 4.1, "other_spins_edge_above_the_conduction_band_bottom_eV": 1.69, "top_and_bottom_have_opposite_spins": false}, "structure": {"cell": {"a": 12.542, "b": 4.003, "c": 6.671, "beta": 99.79}, "sites": [["Pu", "4i", 0.3261, 0, 0.7923], ["Cl", "2a", 0, 0, 0], ["Cl", "4i", 0.1333, 0, 0.5005], ["F", "4i", 0.2622, 0, 0.1242]], "relaxed_in": "r²SCAN+U (U = 1 eV on Pu)", "starting_structure": "a calculated one from the Alexandria database"}, "ground_state": {"method": "r²SCAN+U", "program": "dft", "energy_above_hull_meV_per_atom": 42, "magnetic_order": "ferromagnetic", "kind_of_order_is_decided_in_this_method": false}, "notes_on_the_results": {"notes": ["The remaining notes are on the crystal's structure and ground state.", "The ground state's moments on plutonium are the spins alone, without the orbital moments that spin–orbit coupling brings. The real moments on plutonium, and their order, may be quite different, or they may vanish.", "The magnetic order is undecided, since the lowest states are too close to rank with confidence.", "The gap depends on the order: in r²SCAN+U and on the same k-points, another state, with opposed spins and no net moment, has a gap that is 0.09 eV wider.", "An order of the f orbitals strains the crystal by up to 1.5% and shifts atoms by up to 0.09 Å, which is averaged out in the structure that is given.", "The electrons with a U may settle in several states, and this is the lowest that a search found in this cell. An order of f orbitals can distort a crystal far more here than it really does."]}, "run_times": {"this_property": ["r²SCAN+U single point with density of states (7 atoms, 200 k-points, 1,215-point k-mesh for the density of states, spin-polarised): 74 s on 16 vCPUs (AMD EPYC)."]}}